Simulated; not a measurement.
{"formula": "CaTi2Ir3", "space_group": "P4/mmm", "property": "optical response and colour of a metal", "method": {"name": "r²SCAN", "program": "dft", "known_error": "In our tests on 21 metals, its reflectance near 633 nm missed the measured one by 4 percentage points in the median, but by 19 to 28 in copper, TiN and AuAl₂, and in an earlier test by 38 in VN."}, "notes": ["The spectrum is that of independent particles, without local fields or spin–orbit coupling. The free electrons' damping isn't calculated, but taken as 0.1 eV. The transitions between bands are smeared by 0.1 eV, and their lifetimes, which would smooth peaks and dips, are left out.", "A reflectance is a flat surface's at normal incidence, and the colour is that of its mirror reflection in daylight. They and ε are means over polarisations. The film is free-standing and has that mean ε, and the sunlight is AM1.5G. The sphere is far smaller than the wavelength, and a value for a range is a mean over photon energy. The dip is the lowest clear local minimum from 390 to 750 nm, and its place is only rough.", "The lowest plasmon is taken as the first energy at which ε₁ rises through zero with an ε₂ under 2, or under 5 if that zero is sharp. The strongest peak of energy loss can lie far higher. Over 8 eV ε₁ often grazes zero, so the plasmon can be many eV wide, and another zero could have counted. Its energy hasn't been tested against measurement."], "values": {"unscreened_plasma_energy_of_free_electrons_eV": 3.83, "least_unscreened_plasma_energy_over_polarisations_eV": 3.28, "polarisation_of_plasmon_and_onset": "along c", "lowest_plasmon_eV": 11.92, "interband_onset_eV": null, "reflectance_percent": {"450 nm": 48, "550 nm": 52, "633 nm": 54, "650 nm": 55}, "permittivity_at_633_nm": {"ε1": 3.7, "ε2": 26}, "dip_in_reflectance": {"wavelength_nm": 470, "reflectance_percent": 47}, "interband_ε2": {"0.5 eV": 43, "0.75 eV": 32, "1 eV": 26, "1.25 eV": 25, "1.5 eV": 26, "2 eV": 25, "3 eV": 23, "5 eV": 10}, "colour_CIELAB": {"L*": 77, "a*": 1, "b*": 4, "C*": 4}, "sunlight_absorbed_by_an_opaque_piece_percent": 45, "daylight_through_a_10_nm_film_percent": 21, "width_of_hyperbolic_range_eV": 0.0, "absorption_of_a_small_sphere_in_water_um2_per_um3": {"400 to 700 nm": 10, "700 to 1350 nm": 4.3}, "mean_interband_ε2_from_800_to_2500_nm": 29}, "structure": {"cell": {"a": 3.055, "c": 10.632}, "sites": [["Ca", "1a", 0, 0, 0], ["Ti", "2g", 0, 0, 0.3421], ["Ir", "1d", 0.5, 0.5, 0.5], ["Ir", "2h", 0.5, 0.5, 0.2115]], "relaxed_in": "r²SCAN", "starting_structure": "a calculated one from the Alexandria database"}, "ground_state": {"method": "r²SCAN", "program": "dft", "energy_above_hull_meV_per_atom": 0, "magnetic_order": "none"}, "notes_on_the_results": {"notes": ["The free electrons' plasma energy is 3.83 eV (3.3 across c and 4.7 along c). The plasmon is given for light polarised along c, where the crystal conducts best. That polarisation's ε₁ first rises through zero at 0.87 eV, but with an ε₂ of 21 that is too damped to count as a plasmon. The lowest zero that is sharp, or has little loss, is the plasmon at 11.92 eV.", "Up to 8 eV, the mean ε₂ of the transitions between bands has local peaks of 31 at 1.7 eV and 26 at 3.1 eV. For light polarised along c, the ε₂ of the transitions between bands is already over 1 at 0.3 eV, the lowest energy that is looked at, so no onset is given. A clear window, in which it stays under 1 just above the plasmon, is looked for only where the plasmon lies under 5 eV.", "At 633 nm, by axis, ε is 3.0 + 32i across c and 5.1 + 13i along c. Depending on the polarisation, it reflects 60% across c and 42% along c, a contrast of 18 points.", "The absorption of a small sphere of it in water has no strong, clear peak between 0.5 and 5 eV, but rises to 54 μm² per μm³ by 5 eV. The sphere's plasmon needs ε₁ near −3.5 and a small ε₂.", "From 3.18 eV to 4.03 eV, ε₁ is negative for one polarisation and positive for another, and that is the widest of several such stretches. But to count as hyperbolic it has to be larger in size than ε₂ in both, and no such range is 0.05 eV wide. Within that stretch it comes nearest at 3.72 eV, where ε is −3.7 + 18i across c and 4.1 + 19i along c."]}, "run_times": {"this_property": ["r²SCAN single point with independent-particle optics (6 atoms, 588 k-points, 147-point k-mesh for the optics, 105 bands, k·p interpolation between the k-points): 65 s on 4 vCPUs (AMD EPYC)."]}}